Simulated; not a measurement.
{"formula": "Mg6Rh2Ag", "space_group": "P4_2/mnm", "property": "orbital make-up of the electronic states", "method": {"name": "r²SCAN, with Löwdin's projections of the states", "program": "our DFT code", "known_error": "In our tests on 61 crystals, our DFT code and VASP agreed within 0.05 eV on a centre and 1 point on a share nine times in ten, but another choice of orbitals often changes a share by 10 to 60% of itself, and typically moves a centre by 0.1 eV, or by 0.3 for an early metal's d and 0.7 for a metal's p."}, "notes": ["Our DFT code projects the states on free atoms' orbitals, made orthogonal by Löwdin's method, and our own script averages over energy, so counts and shares are approximate.", "A shell's centre is the mean energy of the middle 80% of its filled states, over all its element's atoms, and its marks are the means around their 10% and 90% points. Its count includes its share of the bonds, so a formally empty shell has one too.", "Energies are from the Fermi level, and states are counted down to −12 eV. A shell may have gaps between its marks, so its centre is a mean and needn't be a level. Weight in a distant band can pull a mark far out, and the centre too.", "Densities of states are of both spins, and are converged to about 5%, except beside narrow peaks and in dips. Those at the Fermi level are averaged over about 0.1 eV, so beside a steep edge they take in its tail."], "caution": "Some of these results are doubtful; see the notes after them.", "structure": {"cell": {"a": 8.482, "c": 4.337}, "sites": [["Mg", "4f", 0.3634, 0.3634, 0], ["Mg", "8i", 0.0252, 0.317, 0], ["Rh", "4g", 0.3057, 0.6943, 0], ["Ag", "2a", 0, 0, 0]], "relaxed_in": "r²SCAN", "starting_structure": "a calculated one from the Alexandria database"}, "values": {"filled_shells": {"Rh 4d": {"electrons_per_atom": 9.0, "centre_eV": -1.95, "lower_mark_eV": -3.1, "upper_mark_eV": -1.0}, "Ag 4d": {"electrons_per_atom": 9.9, "centre_eV": -5.79, "lower_mark_eV": -6.0, "upper_mark_eV": -5.0}}, "states_at_the_fermi_level_per_eV_per_atom": 0.41, "mean_states_per_eV_per_atom_in_ranges_from_the_fermi_level": {"−1.5 to 0 eV": 0.52, "−0.3 to 0 eV": 0.42, "0 to 0.3 eV": 0.39, "0 to 1.5 eV": 0.31}, "shares_at_the_fermi_level_percent": {"Rh 4d": 28, "Ag 4d": 1, "the rest": 71}, "states_at_the_fermi_level_per_eV_per_atom_of_its_element": {"Rh 4d": 0.52, "Ag 4d": 0.03}}, "ground_state": {"method": "r²SCAN", "program": "our DFT code", "energy_above_hull_meV_per_atom": 44, "magnetic_order": "none"}, "notes_on_the_results": {"notes": ["Within 1.5 eV of the Fermi level the density of states, per eV and atom and averaged over about 0.1 eV, is highest (0.89) at −1.35 eV. Within 1.5 eV of the Fermi level it is lowest (0.24) at the upper end of that range.", "The rest of the states lies in shells that aren't named, such as most elements' outer s, or in no orbital, as between the atoms. At the Fermi level it is so large that the named shells are a poor description. Most metals' empty p shells aren't projected on, so their neighbours' counts and shares take in part of that weight."]}, "run_times": {"this_property": ["Our DFT code, r²SCAN single point with density of states (18 atoms, 200 k-points, 960-point k-mesh for the density of states): 28 s on 16 vCPUs (Intel Xeon)."]}}